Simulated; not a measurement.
{"formula": "BaHgS2", "space_group": "Pmc2_1", "property": "Seebeck coefficient against doping and temperature", "of": {"carriers": "holes"}, "method": {"name": "Boltzmann equation at a constant relaxation time, on HSE06's bands with spin–orbit coupling, as our own script fitted them to its levels and r²SCAN's", "program": "The DFT code and BoltzTraP2 26.3.1", "known_error": "In our only tests with gaps over 1 eV in r²SCAN, on three oxides and TiCoSb, whose gaps reach 2.2 eV, it fell short of all 14 measured coefficients, typically by a third. Our checks add no k-points between the lines that a note describes, so a value can occasionally be off by several times what they show, above all where many bands cross near an edge, as in a supercell."}, "notes": ["Each mass is that of one parabolic band with as many holes and the same conductivity or Seebeck coefficient.", "The values without an axis are for grains of all orientations side by side.", "While one sign of carrier conducts, the coefficient depends on how the relaxation time changes with energy, and not on its length. The second set of values has scattering in proportion to the density of states, which in doped crystals missed measurements by more, nearly always falling short, and sometimes had the wrong sign.", "Doping only moves the Fermi level in the static crystal's bands, which is crude at 10²¹ per cm³. Phonon drag and polarons are left out, and whether the crystal can be so doped or so heated isn't calculated.", "The remaining notes are on the crystal's structure and ground state.", "The gap in r²SCAN+rVV10 is typically 20 to 30% too narrow, by our tests."], "values": {"net_doping_per_cm3": [1e+18, 1e+19, 1e+20, 1e+21], "seebeck_coefficient_microvolt_per_K": {"300 K": [547, 351, 173, 66], "600 K": [662, 464, 272, 110], "900 K": [720, 522, 326, 146]}, "seebeck_coefficient_with_scattering_by_density_of_states_microvolt_per_K": {"300 K": [472, 276, 97, 61], "600 K": [590, 393, 206, 80], "900 K": [658, 460, 268, 106]}, "seebeck_coefficient_by_axis_microvolt_per_K": {"a": {"300 K": [572, 376, 204, 74], "600 K": [694, 496, 303, 124], "900 K": [746, 548, 351, 163]}, "b": {"300 K": [521, 323, 130, -42], "600 K": [585, 386, 188, 2], "900 K": [627, 429, 231, 49]}, "c": {"300 K": [540, 344, 164, 66], "600 K": [652, 454, 263, 100], "900 K": [706, 508, 313, 130]}}, "conductivity_over_relaxation_time_1e18_per_ohm_m_s": {"300 K": [0.02, 0.19, 1.7, 11], "600 K": [0.014, 0.14, 1.3, 11], "900 K": [0.012, 0.12, 1.1, 10]}, "conductivity_over_relaxation_time_by_axis_1e18_per_ohm_m_s": {"a": {"300 K": [0.02, 0.2, 1.8, 18], "600 K": [0.018, 0.18, 1.8, 18], "900 K": [0.018, 0.18, 1.8, 18]}, "b": {"300 K": [0.011, 0.11, 0.9, 1.4], "600 K": [0.0052, 0.052, 0.45, 1.3], "900 K": [0.003, 0.03, 0.27, 1.2]}, "c": {"300 K": [0.027, 0.27, 2.2, 13], "600 K": [0.018, 0.18, 1.7, 13], "900 K": [0.014, 0.14, 1.4, 12]}}, "undoped_seebeck_coefficient_microvolt_per_K": {"900 K": -768}, "undoped_seebeck_coefficient_with_scattering_by_density_of_states_microvolt_per_K": {"900 K": -1078}, "undoped_seebeck_coefficient_by_axis_microvolt_per_K": {"a": {"900 K": -834}, "b": {"900 K": -916}, "c": {"900 K": -520}}, "undoped_conductivity_over_relaxation_time_1e18_per_ohm_m_s": {"900 K": 3.1e-05}, "undoped_conductivity_over_relaxation_time_by_axis_1e18_per_ohm_m_s": {"a": {"900 K": 5.6e-05}, "b": {"900 K": 1.5e-05}, "c": {"900 K": 2.4e-05}}, "undoped_carriers_of_each_sign_per_cm3": {"900 K": 430000000000000.0}, "fermi_level_below_the_valence_band_top_eV": {"300 K": [-0.1, -0.04, 0.03, 0.16], "600 K": [-0.27, -0.15, -0.03, 0.15], "900 K": [-0.46, -0.28, -0.1, 0.13]}, "conductivity_mass_in_electron_masses": {"300 K": [1.4, 1.5, 1.7, 2.6], "600 K": [2.1, 2.1, 2.2, 2.6], "900 K": [2.4, 2.4, 2.5, 2.8]}, "seebeck_mass_in_electron_masses": {"300 K": [1.5, 1.5, 1.6, 2.2], "600 K": [1.8, 1.8, 1.9, 2.0], "900 K": [1.9, 1.9, 1.9, 2.0]}, "highest_power_factor_over_relaxation_time_1e10_W_per_m_K2_s": {"300 K": 5.3, "600 K": 14, "900 K": 22}, "doping_at_that_power_factor_per_cm3": {"300 K": 6e+20, "600 K": 6e+20, "900 K": 9e+20}, "seebeck_coefficient_at_that_power_factor_microvolt_per_K": {"300 K": 89, "600 K": 148, "900 K": 157}, "with_a_coefficient_of_at_least_100_microvolt_per_K": {"highest_power_factor_over_relaxation_time_1e10_W_per_m_K2_s": {"300 K": 5.2}, "doping_at_that_power_factor_per_cm3": {"300 K": 4e+20}, "seebeck_coefficient_at_that_power_factor_microvolt_per_K": {"300 K": 101}}, "gap_of_these_bands_eV": 1.95}, "structure": {"cell": {"a": 4.218, "b": 14.363, "c": 7.337}, "sites": [["Ba", "2a", 0, 0.1015, 0], ["Ba", "2a", 0, 0.3911, 0.3221], ["Hg", "2b", 0.5, 0.142, 0.5035], ["Hg", "2b", 0.5, 0.3523, 0.8395], ["S", "2a", 0, 0.2234, 0.6155], ["S", "2b", 0.5, 0.0159, 0.2745], ["S", "2b", 0.5, 0.262, 0.1067], ["S", "2b", 0.5, 0.4688, 0.6142]], "relaxed_in": "r²SCAN+rVV10", "starting_structure": "a measured one from the Crystallography Open Database"}, "ground_state": {"method": "r²SCAN+rVV10", "program": "dft", "energy_above_hull_meV_per_atom": 0, "magnetic_order": "none"}, "notes_on_the_results": {"notes": ["The bands are r²SCAN's, corrected by a fit to HSE06's own levels at 35 k-points. Near the edges the fit misses a point that is left out of it by about 8 meV, on average.", "The bands have a gap of 1.95 eV, against a gap of 1.45 eV in r²SCAN with spin–orbit coupling.", "The sums count the calculated bands' states within 1.2 eV of the band edges, with BoltzTraP2's limit on the Fermi function's argument (fd._FD_XMAX) set to 60. For the second set, our script finds the mean squared velocity at each energy in bins of 0.005 meV, on up to eight randomly shifted k-meshes.", "BoltzTraP2 interpolated the bands from 462 k-points that symmetry leaves distinct, and misses further points near the edges by about 3 meV. The crystal's lattice planes lie up to 14.4 Å apart, so each k-point near a band edge was put on a line of 16 across the zone, at right angles to those planes. As a check, the sums were repeated with lines of half as many, and with a Fourier series that is smoother from one line to the next, each time with other random shifts. That changes the given tables of Seebeck coefficients and conductivities by 2% or less, with a coefficient's size taken as at least 86 μV/K and at most 500.", "The undoped values hang on the gap, and the coefficient above all on the assumption that electrons and holes have the same relaxation time. At 900 K they hold only for a perfect crystal, since a real one's defects can outnumber so few carriers. At 300 and 600 K so few carriers cross the gap that they aren't given.", "The highest power factor is sought among the dopings of 10¹⁷ to 10²¹ per cm³ that give the coefficient the carriers' own sign, and leave the Fermi level within 0.5 eV of the gap. At 300 K its coefficient is under 100 μV/K in size, so the carriers' own conduction of heat would leave a poor thermoelectric."]}, "run_times": {"this_property": ["r²SCAN single point, 2 runs (16 atoms): 15 s (24 k-points) and 32 s (84 k-points) on 4 vCPUs (AMD EPYC).", "r²SCAN single point with band energies (16 atoms, 24 k-points, bands at 44 k-points): 10 s on 16 vCPUs (AMD EPYC).", "r²SCAN single point with band energies, 2 runs (16 atoms, 24 k-points): 18 s (bands at 8 k-points) and 18 s (bands at 7 k-points) on 4 vCPUs (AMD EPYC).", "r²SCAN+SOC single point with band energies, 6 runs (16 atoms, 24 k-points): from 19 s (bands at 5 k-points) to 1.7 min (bands at 77 k-points) on 16 vCPUs (AMD EPYC), summing to 4.3 min.", "Gaussian-process model of a hybrid's correction to the bands, 3 runs: 1 to 2 s each on 4 vCPUs (AMD EPYC), summing to 4 s.", "HSE06+SOC single point with band energies, 2 runs (16 atoms, 8 k-points, light settings): 2.5 min (bands at 18 k-points) and 2.6 min (bands at 12 k-points) on 32 vCPUs (AMD EPYC).", "r²SCAN+SOC single point with band energies, 4 runs (16 atoms, 24 k-points, bands at 85 k-points): 98 s to 5.4 min each on 16 vCPUs (Intel Xeon), summing to 11 min.", "BoltzTraP2, band interpolation and Boltzmann transport, 3 runs (16 atoms, 26 bands): from 16 s (252 irreducible k-points) to 26 s (462 irreducible k-points) on 4 vCPUs (AMD EPYC), summing to 64 s.", "Together these used 7.1 vCPU-hours."]}}